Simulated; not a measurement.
{"formula": "Ca2Co2Ga", "space_group": "Immm", "property": "altermagnetism and spin splitting", "method": {"name": "r²SCAN", "program": "dft", "known_error": "Its classing of a given order agreed with a second analysis for all 137 antiferromagnets in our tests, so it is as sure as the calculated order and structure."}, "notes": ["The remaining notes are on the crystal's structure and ground state.", "r²SCAN puts the magnetic metals Cr, Fe and Co too low in energy beside many of their compounds, so one that has been made can seem unstable, most of all where that element is among its competing phases.", "r²SCAN can give a metal moments that are too large, or that the real one lacks, and can choose the wrong order."], "caution": "The crystal's structure or ground state is in some doubt; see the notes after the results.", "values": {"is_altermagnet": false, "largest_spin_moment_within_a_sphere_μB": 1.57}, "structure": {"cell": {"a": 4.163, "b": 5.063, "c": 9.265}, "sites": [["Ca", "4i", 0, 0, 0.3042], ["Co", "4g", 0, 0.2667, 0], ["Ga", "2b", 0, 0.5, 0.5]], "relaxed_in": "r²SCAN", "starting_structure": "a calculated one from the Alexandria database"}, "ground_state": {"method": "r²SCAN", "program": "dft", "energy_above_hull_meV_per_atom": 172, "magnetic_order": "antiferromagnetic"}, "notes_on_the_results": {"notes": ["In the calculated order, spins are parallel out to 2.36 Å, and opposed in all of the Co–Co pairs at 2.70 Å. The real crystal's pattern can be another.", "It isn't an altermagnet, since a translation takes one spin's atoms to the other's, which makes the two spins' bands the same at every k-point. None of the orders that were searched is one.", "The remaining notes are on the crystal's structure and ground state.", "Against the structure on which the magnetic orders were first compared, the lowest one's relaxation strains the crystal by up to 3.6% and shifts atoms by up to 0.07 Å."]}}